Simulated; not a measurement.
{"formula": "ZrSnSe3S", "space_group": "Pmn2_1", "property": "refractive index and optical absorption", "method": {"name": "r²SCAN+rVV10 by independent particles, moved to HSE06's gap, without excitons, local fields, phonons or spin–orbit coupling", "program": "dft", "known_error": "In our tests on 54 crystals with direct gaps over 1.2 eV, it missed the refractive index measured below the gap by 3% on average, while Abbe numbers were about a quarter too high, and absorption near the edge was often only half the measured."}, "notes": ["Local fields would lower the index and the absorption most for light polarised perpendicular to its layers. In our tests on four layered semiconductors, that index less the one within the layers was 0.2 to 0.6 too high, so a large birefringence may be half the real one, and a small one many times too small or of the wrong sign."], "caution": "Some of these results are doubtful; see the notes after them.", "structure": {"cell": {"a": 3.757, "b": 6.654, "c": 12.349}, "sites": [["Zr", "2a", 0, 0.0731, 0], ["Sn", "2a", 0, 0.4392, 0.4728], ["Se", "2a", 0, 0.4261, 0.1111], ["Se", "2a", 0, 0.7475, 0.8572], ["Se", "2a", 0, 0.7767, 0.3587], ["S", "2a", 0, 0.0866, 0.6029]], "relaxed_in": "r²SCAN+rVV10", "starting_structure": "a calculated one from the Open Quantum Materials Database"}, "values": {"refractive_index_at_long_wavelengths": 3.14, "electronic_permittivity": 9.84, "refractive_index_at_589_nm": 3.74, "refractive_index_at_589_nm_by_polarisation": {"along a": 4.48, "along b": 3.64, "along c": 3.03}, "birefringence_at_long_wavelengths": 0.487, "birefringence_at_589_nm": 1.444, "abbe_number": null, "onset_of_direct_absorption_at_1_per_μm_eV": 1.12, "onset_above_band_gap_eV": 0.68, "onset_of_direct_absorption_at_10_per_μm_eV": 1.79, "direct_absorption_at_589_nm_per_μm": 14, "efficiency_of_an_ideal_solar_cell_0.5_μm_thick_by_direct_absorption_percent": 7.4}, "ground_state": {"method": "r²SCAN+rVV10", "program": "dft", "energy_above_hull_meV_per_atom": 74, "magnetic_order": "none"}, "notes_on_the_results": {"notes": ["Every transition is moved up by 0.39 eV, which makes the least direct gap 0.92 eV, as in HSE06. The band gap in HSE06 is 0.44 eV, and without phonons nothing is absorbed between the two.", "The transition across r²SCAN+rVV10's least direct gap, at Γ, is weak: its Kane energy 2|p|²/m is 0.26 eV, as a mean over polarisations (0.78 along a, 0.00 along b and 0.00 along c). The first transition at that point whose mean Kane energy is 1 eV or more lies 0.18 eV higher.", "Some polarisation reaches 1 per μm at 1.11 eV, and at 1.46 eV all of them do, a spread of 0.35 eV. By axis, it is first reached at 1.46 eV along a, 1.11 eV along b and 1.14 eV along c.", "Up to 8 eV, the mean ε₂, smoothed by 0.1 eV, has peaks of 9.1 at 2.4 eV, 7.6 at 3.6 eV and 13 at 6.1 eV.", "Light of 589 nm lies above the direct gap, so the index there is the real part of a complex one, which we haven't tested and which can change fast with the wavelength. The mean index doesn't rise from 656 nm to 486, where it is 3.56 and 2.99, so it has no Abbe number.", "Sunlight (AM1.5G) offers 66.8 mA/cm² above the band gap of 0.44 eV, of which a film 500 nm thick on a mirror, with no reflection at its front, absorbs 43.9 by direct transitions. With only the radiative loss of a perfect absorber with that gap, a film's efficiency would be 7.4%. With so indirect a gap a real film also absorbs with a phonon's help, as silicon does, and could be far more efficient.", "Spin–orbit coupling, which is left out, narrows the least direct gap by 0.10 eV, and may move the onsets by as much.", "The onsets share the error of HSE06's gap. In our tests on 27 semiconductors to which it gave under 1 eV, HSE06 missed the measured gap by 0.2 eV on average.", "The remaining notes are on the crystal's structure and ground state.", "In r²SCAN+rVV10, a gap as narrow as this crystal's is often half the real one, or less.", "Spin–orbit coupling takes the ground state's density of states at the Fermi level from 0.00 to 0.04 per eV per atom."]}, "run_times": {"this_property": ["HSE06 single point with band energies, 2 runs (12 atoms, 48 k-points): 25 s (bands at 1 k-point) and 43 s (bands at 4 k-points) on 16 vCPUs (AMD EPYC).", "r²SCAN+rVV10 single point with independent-particle optics (12 atoms, 210 k-points, 105-point k-mesh for the optics, 147 bands, k·p interpolation between the k-points): 33 s on 16 vCPUs (AMD EPYC).", "r²SCAN+rVV10 single point with independent-particle optics (12 atoms, 210 k-points, 1 k-point for the optics, 29 empty bands): 33 s on 16 vCPUs (AMD EPYC).", "Together these used 36 vCPU-minutes."]}}